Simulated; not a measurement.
{"material": "amorphous Si₀.₇Y₀.₃O₁.₈₅ on InGaAs₂", "family": "amorphous insulators on silicon, germanium and other cubic channels", "design": {"channel": "InGaAs2", "host": "Si", "guest": "Y", "share": 0.3, "nitrogen": 0}, "what": "one periodic stack of amorphous Si₀.₇Y₀.₃O₁.₈₅ and InGaAs₂(001), with two interfaces", "formula": "Ga24In24Y16As40O110Si37", "method": "A stack is periodic, with two abrupt interfaces on InGaAs₂(001), and has no native oxide, interlayer, hydrogen or fixed charge. Both of the channel's faces end in Ga and In. The insulator has just enough extra anions to take the electrons of the faces' cut bonds. The channel is an unstrained, ordered cell of eight atoms, and not a random alloy. The insulator was melted and quenched between the faces by the learned potential PET-MAD, with every mass set to 25 u, under restraints that keep the channel whole, its back bonds free of anions, the anions apart and the film unpolarised. Then r²SCAN relaxed it for up to about eight steps at one k-point, with the channel's inner planes held, and lined up the two sides by the potentials at their atoms. The insulator's edges are medians over 6 cells of the glass alone, which PET-MAD quenched and r²SCAN relaxed. They are from PBE0 with 1/ε∞ of exact exchange, in one snapshot of PET-MAD's zero-point and 300 K vibrations. The channel's edges are HSE06's at r²SCAN's lattice, with the valence edge raised as spin–orbit coupling raises r²SCAN's. The code is our DFT code, but for the channel's lattice and spin–orbit shift and the glass's ε∞, which are VASP's.", "check_against_measurements": {"summary": "This method failed its check, against internal photoemission from one group on 12 channels and photoemission from seven groups on silicon. Between channels, a change in the insulator's conduction edge over the channel's valence edge was 0.68 eV off (root mean square), where 0.5 was allowed and predicting no change gives 0.70. A change of insulator was 0.69 eV off for electrons, against 0.64, and 0.87 for holes, against 0.92. Without silica, both were about twice as far off as predicting no change. Against internal photoemission, the conduction edges of insulators other than silica lay 0.5 eV too low on silicon, on average, and 0.5 eV too high on germanium. Barriers for holes were 0.7 eV too high on average, and Al₂O₃'s and HfO₂'s on silicon 0.9 to 2.3 eV too high. Nine of the alloy channels weren't compared, SiGe among them. The channel's gap, which the barrier for electrons subtracts, is unchecked, as are the density, the permittivity and the bonds.", "properties": {}}, "caveats": ["The potential feels no long-range field, and it sets where the ions near the interface end up, and so the interface's dipole. Melting eight pairs again in r²SCAN moved their mean barriers by up to 0.7 eV, and the standard errors leave that out.", "A stack has a gap if r²SCAN gives it over 0.3 eV at its one k-point. The others are averaged in, and the mean is unsound if they are the majority.", "By our own rule, a cell is partly crystallised if its cations' strongest Bragg peak is over half a perfect crystal's. Glassy ones have 0.15 to 0.4 of it, and some lie between.", "The hybrid's gaps of these glasses can miss those of real films by about 2 eV either way. Silica's is 9.9 eV against a measured 8.9 (Afanas'ev and Stesmans, 2000)."], "this_stack": {"electron_barrier_ev": 4.061, "hole_barrier_ev": 3.231, "r2scan_gap_at_one_k_point_ev": 1.437}, "mean_of_all_stacks": {"electron_barrier_ev": 3.739, "hole_barrier_ev": 3.553, "percent_with_a_gap": 100.0}, "partly_crystallised": false, "strongest_bragg_peak_of_the_cations": 0.202, "mean_atom_of_the_channel_faces": {"bonds_to_insulator_anions": 2.0, "bonds_to_insulator_cations": 0.0, "bonds_along_the_face": 0.0, "share_with_under_four_bonds": 0.125}, "largest_force_left_ev_angstrom": 0.121, "quench_ps": 13.8, "structure_from_learned_potential": {"lattice_angstrom": [[11.782, 0.0, 0.0], [0.0, 11.782, 0.0], [0.0, 0.0, 33.418]], "sites_fractional": [["Ga", 0.0468, 0.052, 0.442], ["In", 0.2709, 0.2785, 0.4231], ["Ga", 0.0376, 0.5592, 0.4465], ["In", 0.2586, 0.7475, 0.4416], ["Ga", 0.4456, 0.9956, 0.452], ["In", 0.7755, 0.2589, 0.4344], ["Ga", 0.5063, 0.4832, 0.4269], ["In", 0.7392, 0.7752, 0.4397], ["As", 0.1088, 0.4028, 0.3986], ["As", 0.3931, 0.1223, 0.3926], ["As", 0.1265, 0.8873, 0.4013], ["As", 0.3856, 0.6241, 0.3937], ["As", 0.6333, 0.3682, 0.3891], ["As", 0.9002, 0.1218, 0.3948], ["As", 0.5922, 0.8812, 0.3972], ["As", 0.8894, 0.6447, 0.4021], ["Ga", 0.0017, 0.2561, 0.3524], ["In", 0.2519, 0.0018, 0.3514], ["Ga", 0.0047, 0.7621, 0.3548], ["In", 0.2499, 0.5032, 0.3504], ["Ga", 0.5062, 0.2493, 0.3499], ["In", 0.7463, 0.9942, 0.3542], ["Ga", 0.5032, 0.7506, 0.3512], ["In", 0.7635, 0.513, 0.3526], ["As", 0.1151, 0.125, 0.3085], ["As", 0.385, 0.375, 0.3085], ["As", 0.1151, 0.625, 0.3085], ["As", 0.385, 0.875, 0.3085], ["As", 0.6151, 0.125, 0.3085], ["As", 0.885, 0.375, 0.3085], ["As", 0.6151, 0.625, 0.3085], ["As", 0.885, 0.875, 0.3085], ["Ga", 0.0, 0.0, 0.2644], ["In", 0.25, 0.25, 0.2644], ["Ga", 0.0, 0.5, 0.2644], ["In", 0.25, 0.75, 0.2644], ["Ga", 0.5, 0.0, 0.2644], ["In", 0.75, 0.25, 0.2644], ["Ga", 0.5, 0.5, 0.2644], ["In", 0.75, 0.75, 0.2644], ["As", 0.1151, 0.375, 0.2203], ["As", 0.385, 0.125, 0.2203], ["As", 0.1151, 0.875, 0.2203], ["As", 0.385, 0.625, 0.2203], ["As", 0.6151, 0.375, 0.2203], ["As", 0.885, 0.125, 0.2203], ["As", 0.6151, 0.875, 0.2203], ["As", 0.885, 0.625, 0.2203], ["Ga", 0.0, 0.25, 0.1763], ["In", 0.25, 0.0, 0.1763], ["Ga", 0.0, 0.75, 0.1763], ["In", 0.25, 0.5, 0.1763], ["Ga", 0.5, 0.25, 0.1763], ["In", 0.75, 0.0, 0.1763], ["Ga", 0.5, 0.75, 0.1763], ["In", 0.75, 0.5, 0.1763], ["As", 0.1151, 0.125, 0.1322], ["As", 0.385, 0.375, 0.1322], ["As", 0.1151, 0.625, 0.1322], ["As", 0.385, 0.875, 0.1322], ["As", 0.6151, 0.125, 0.1322], ["As", 0.885, 0.375, 0.1322], ["As", 0.6151, 0.625, 0.1322], ["As", 0.885, 0.875, 0.1322], ["Ga", 0.0042, 0.0031, 0.0893], ["In", 0.2542, 0.2426, 0.0864], ["Ga", 0.0044, 0.4984, 0.0886], ["In", 0.2506, 0.7483, 0.0881], ["Ga", 0.5032, 0.0014, 0.0875], ["In", 0.7485, 0.2487, 0.0881], ["Ga", 0.5025, 0.497, 0.0881], ["In", 0.7485, 0.7486, 0.0891], ["As", 0.1108, 0.3678, 0.0438], ["As", 0.3962, 0.1217, 0.0403], ["As", 0.1252, 0.887, 0.0466], ["As", 0.38, 0.6162, 0.0455], ["As", 0.6257, 0.3814, 0.0447], ["As", 0.8821, 0.1178, 0.0436], ["As", 0.6128, 0.8689, 0.0413], ["As", 0.8901, 0.6283, 0.0471], ["Ga", 0.9646, 0.2685, 0.0023], ["In", 0.2593, 0.9959, 0.9969], ["Ga", 0.0022, 0.7633, 0.0084], ["In", 0.2703, 0.4638, 0.0017], ["Ga", 0.5002, 0.2689, 0.0011], ["In", 0.7943, 0.9446, 0.006], ["Ga", 0.5139, 0.7189, 0.0024], ["In", 0.765, 0.5093, 0.0004], ["O", 0.9648, 0.7956, 0.5991], ["O", 0.8404, 0.4913, 0.8684], ["O", 0.8395, 0.6526, 0.5461], ["Si", 0.5377, 0.8388, 0.7028], ["Si", 0.1867, 0.5318, 0.6869], ["Y", 0.6901, 0.4081, 0.7301], ["O", 0.5636, 0.8411, 0.5258], ["O", 0.6978, 0.5721, 0.7681], ["O", 0.5855, 0.0472, 0.4651], ["O", 0.4362, 0.5484, 0.6572], ["Si", 0.925, 0.2629, 0.575], ["Si", 0.7913, 0.5611, 0.6355], ["O", 0.0626, 0.5362, 0.5771], ["Si", 0.4356, 0.7995, 0.5171], ["O", 0.1713, 0.1514, 0.4568], ["O", 0.351, 0.8443, 0.5513], ["Y", 0.8754, 0.3479, 0.9126], ["O", 0.4235, 0.6618, 0.515], ["O", 0.1398, 0.4667, 0.6473], ["O", 0.4387, 0.7736, 0.9581], ["Si", 0.3752, 0.6713, 0.6619], ["O", 0.6169, 0.5969, 0.5432], ["O", 0.3713, 0.9655, 0.6182], ["Si", 0.376, 0.716, 0.9191], ["Si", 0.7617, 0.9966, 0.7825], ["Si", 0.8199, 0.1621, 0.7191], ["O", 0.055, 0.394, 0.8919], ["O", 0.3068, 0.2691, 0.5039], ["Si", 0.5215, 0.9325, 0.7839], ["O", 0.6192, 0.8978, 0.884], ["O", 0.2583, 0.4177, 0.8745], ["O", 0.5475, 0.9064, 0.6616], ["Y", 0.7447, 0.0755, 0.6031], ["O", 0.9917, 0.0375, 0.4922], ["Si", 0.2911, 0.0292, 0.816], ["O", 0.0344, 0.4426, 0.7871], ["Y", 0.5425, 0.4922, 0.941], ["O", 0.4469, 0.0988, 0.6783], ["O", 0.6446, 0.7689, 0.7187], ["O", 0.9921, 0.2245, 0.9479], ["O", 0.8127, 0.0961, 0.8126], ["O", 0.518, 0.3524, 0.8975], ["O", 0.1285, 0.6668, 0.4729], ["Si", 0.9273, 0.1735, 0.8011], ["Si", 0.8934, 0.4144, 0.5006], ["O", 0.5732, 0.5611, 0.4676], ["O", 0.388, 0.7422, 0.6209], ["O", 0.6156, 0.6142, 0.9844], ["O", 0.8893, 0.3747, 0.4548], ["Y", 0.5333, 0.6416, 0.7613], ["Si", 0.6896, 0.8962, 0.529], ["Si", 0.252, 0.1414, 0.4978], ["O", 0.7063, 0.2309, 0.7145], ["O", 0.1222, 0.6814, 0.989], ["O", 0.0841, 0.9177, 0.9114], ["Y", 0.588, 0.736, 0.8584], ["Si", 0.0867, 0.9979, 0.7668], ["O", 0.5261, 0.2232, 0.5105], ["O", 0.5101, 0.4775, 0.7274], ["Y", 0.8471, 0.497, 0.8029], ["O", 0.4182, 0.3897, 0.9796], ["O", 0.7505, 0.4953, 0.9363], ["O", 0.2537, 0.2043, 0.674], ["O", 0.4608, 0.4386, 0.5226], ["O", 0.7437, 0.4996, 0.5956], ["O", 0.0077, 0.3275, 0.6087], ["Y", 0.4288, 0.4528, 0.848], ["Y", 0.0163, 0.6668, 0.5396], ["O", 0.2636, 0.9869, 0.8611], ["Si", 0.4224, 0.4498, 0.6916], ["O", 0.6199, 0.555, 0.8798], ["O", 0.7377, 0.2017, 0.4892], ["O", 0.1514, 0.1286, 0.9859], ["O", 0.2909, 0.4596, 0.7063], ["O", 0.4241, 0.3618, 0.4515], ["O", 0.2139, 0.9689, 0.7826], ["O", 0.7271, 0.352, 0.7946], ["Y", 0.1297, 0.3427, 0.8295], ["O", 0.4368, 0.739, 0.6994], ["O", 0.9808, 0.5231, 0.4966], ["Si", 0.1908, 0.9939, 0.9037], ["Si", 0.1265, 0.1933, 0.9452], ["O", 0.9046, 0.6805, 0.782], ["Si", 0.827, 0.8158, 0.6102], ["O", 0.4471, 0.3226, 0.6759], ["Si", 0.3774, 0.2101, 0.6921], ["O", 0.0229, 0.6556, 0.9181], ["O", 0.7169, 0.2556, 0.8919], ["O", 0.3979, 0.8425, 0.4715], ["O", 0.9682, 0.1303, 0.5672], ["Si", 0.5863, 0.2372, 0.9097], ["O", 0.7755, 0.699, 0.6269], ["O", 0.3493, 0.0517, 0.4905], ["O", 0.1543, 0.1294, 0.9034], ["O", 0.5371, 0.1381, 0.881], ["O", 0.9229, 0.7697, 0.692], ["O", 0.7755, 0.7012, 0.8911], ["O", 0.2428, 0.6531, 0.6734], ["O", 0.9005, 0.841, 0.9742], ["Si", 0.0449, 0.0576, 0.5359], ["Y", 0.8112, 0.6662, 0.7213], ["O", 0.2394, 0.7256, 0.923], ["O", 0.5713, 0.0772, 0.613], ["O", 0.672, 0.0374, 0.5354], ["O", 0.1697, 0.1164, 0.5348], ["O", 0.5809, 0.2135, 0.9575], ["O", 0.088, 0.5508, 0.7193], ["O", 0.4104, 0.5838, 0.9127], ["O", 0.0372, 0.0894, 0.7994], ["Si", 0.7516, 0.5675, 0.894], ["O", 0.5556, 0.8092, 0.7983], ["Si", 0.5194, 0.5615, 0.5123], ["O", 0.9687, 0.823, 0.8417], ["O", 0.7299, 0.5347, 0.6771], ["O", 0.2972, 0.9793, 0.9358], ["Si", 0.0687, 0.8935, 0.603], ["O", 0.9504, 0.2662, 0.8343], ["O", 0.0569, 0.3321, 0.7151], ["O", 0.0541, 0.9843, 0.6374], ["O", 0.4889, 0.9263, 0.7372], ["O", 0.3795, 0.2188, 0.7416], ["O", 0.1896, 0.8267, 0.6042], ["O", 0.8886, 0.1376, 0.6785], ["O", 0.8806, 0.4728, 0.7349], ["O", 0.8168, 0.9274, 0.638], ["O", 0.2846, 0.1671, 0.8115], ["O", 0.203, 0.3099, 0.9441], ["Si", 0.1377, 0.6526, 0.9424], ["Y", 0.9413, 0.9391, 0.6904], ["Si", 0.4831, 0.0171, 0.6418], ["Si", 0.628, 0.1308, 0.5002], ["O", 0.7657, 0.8559, 0.492], ["Si", 0.3253, 0.8482, 0.5992], ["O", 0.4852, 0.2851, 0.8093], ["O", 0.7549, 0.8702, 0.5712], ["O", 0.006, 0.885, 0.766], ["Y", 0.6524, 0.2183, 0.8268], ["Si", 0.4356, 0.3211, 0.499], ["O", 0.081, 0.0468, 0.7221], ["O", 0.2936, 0.3773, 0.7966], ["Si", 0.9269, 0.8072, 0.7975], ["Y", 0.9351, 0.8063, 0.9034], ["O", 0.772, 0.4567, 0.5178], ["O", 0.9467, 0.3263, 0.5326], ["Y", 0.0781, 0.1932, 0.6767], ["O", 0.9247, 0.5245, 0.6391], ["O", 0.4723, 0.6017, 0.8184], ["O", 0.8659, 0.3702, 0.9812], ["O", 0.7988, 0.0272, 0.7366], ["Y", 0.4662, 0.9687, 0.8944], ["O", 0.7997, 0.2439, 0.5907], ["O", 0.1886, 0.5191, 0.9444], ["O", 0.7995, 0.8711, 0.7928], ["O", 0.4169, 0.7887, 0.8809], ["Si", 0.3649, 0.2643, 0.7869], ["Si", 0.0164, 0.4434, 0.7381], ["O", 0.0613, 0.9335, 0.5559], ["Si", 0.1765, 0.4127, 0.9127], ["O", 0.9, 0.2131, 0.7555], ["Si", 0.7461, 0.5544, 0.5511], ["Si", 0.0331, 0.4667, 0.6168], ["O", 0.6273, 0.0244, 0.7898], ["O", 0.4237, 0.9904, 0.8118]]}, "structure_after_r2scan": {"lattice_angstrom": [[11.782, 0.0, 0.0], [0.0, 11.782, 0.0], [0.0, 0.0, 33.418]], "sites_fractional": [["Ga", 0.0405, 0.0552, 0.4437], ["In", 0.2658, 0.2784, 0.4252], ["Ga", 0.0337, 0.5536, 0.4473], ["In", 0.2521, 0.7444, 0.4427], ["Ga", 0.4219, 0.0026, 0.458], ["In", 0.7675, 0.2513, 0.4345], ["Ga", 0.5015, 0.4804, 0.4278], ["In", 0.732, 0.7704, 0.4406], ["As", 0.106, 0.401, 0.3985], ["As", 0.3869, 0.12, 0.3952], ["As", 0.1207, 0.8865, 0.4032], ["As", 0.3837, 0.6249, 0.395], ["As", 0.6286, 0.366, 0.3898], ["As", 0.8981, 0.1197, 0.3945], ["As", 0.5897, 0.8812, 0.3977], ["As", 0.8871, 0.6438, 0.4032], ["Ga", 0.001, 0.2549, 0.3526], ["In", 0.2483, 0.9982, 0.3524], ["Ga", 0.0028, 0.7603, 0.3552], ["In", 0.2496, 0.5028, 0.351], ["Ga", 0.5028, 0.2463, 0.3507], ["In", 0.7441, 0.9901, 0.3545], ["Ga", 0.504, 0.7505, 0.3515], ["In", 0.7617, 0.511, 0.3536], ["As", 0.1151, 0.125, 0.3085], ["As", 0.385, 0.375, 0.3085], ["As", 0.1151, 0.625, 0.3085], ["As", 0.385, 0.875, 0.3085], ["As", 0.6151, 0.125, 0.3085], ["As", 0.885, 0.375, 0.3085], ["As", 0.6151, 0.625, 0.3085], ["As", 0.885, 0.875, 0.3085], ["Ga", 0.0, 0.0, 0.2644], ["In", 0.25, 0.25, 0.2644], ["Ga", 0.0, 0.5, 0.2644], ["In", 0.25, 0.75, 0.2644], ["Ga", 0.5, 0.0, 0.2644], ["In", 0.75, 0.25, 0.2644], ["Ga", 0.5, 0.5, 0.2644], ["In", 0.75, 0.75, 0.2644], ["As", 0.1151, 0.375, 0.2203], ["As", 0.385, 0.125, 0.2203], ["As", 0.1151, 0.875, 0.2203], ["As", 0.385, 0.625, 0.2203], ["As", 0.6151, 0.375, 0.2203], ["As", 0.885, 0.125, 0.2203], ["As", 0.6151, 0.875, 0.2203], ["As", 0.885, 0.625, 0.2203], ["Ga", 0.0, 0.25, 0.1763], ["In", 0.25, 0.0, 0.1763], ["Ga", 0.0, 0.75, 0.1763], ["In", 0.25, 0.5, 0.1763], ["Ga", 0.5, 0.25, 0.1763], ["In", 0.75, 0.0, 0.1763], ["Ga", 0.5, 0.75, 0.1763], ["In", 0.75, 0.5, 0.1763], ["As", 0.1151, 0.125, 0.1322], ["As", 0.385, 0.375, 0.1322], ["As", 0.1151, 0.625, 0.1322], ["As", 0.385, 0.875, 0.1322], ["As", 0.6151, 0.125, 0.1322], ["As", 0.885, 0.375, 0.1322], ["As", 0.6151, 0.625, 0.1322], ["As", 0.885, 0.875, 0.1322], ["Ga", 0.0034, 0.0034, 0.0891], ["In", 0.2503, 0.2459, 0.0852], ["Ga", 0.0037, 0.4985, 0.0883], ["In", 0.248, 0.7503, 0.088], ["Ga", 0.5016, 0.0018, 0.0878], ["In", 0.748, 0.2491, 0.0879], ["Ga", 0.5001, 0.4978, 0.0884], ["In", 0.7455, 0.7518, 0.0896], ["As", 0.1103, 0.3736, 0.0418], ["As", 0.3914, 0.1187, 0.0407], ["As", 0.1214, 0.8866, 0.0455], ["As", 0.3764, 0.6163, 0.0464], ["As", 0.6213, 0.3811, 0.0452], ["As", 0.8827, 0.12, 0.0439], ["As", 0.6107, 0.8716, 0.0424], ["As", 0.8841, 0.6275, 0.0488], ["Ga", 0.9615, 0.2716, 0.0023], ["In", 0.2559, 0.9943, 0.9952], ["Ga", 0.9918, 0.7628, 0.0096], ["In", 0.2665, 0.4756, 0.998], ["Ga", 0.4938, 0.2666, 0.003], ["In", 0.7895, 0.9498, 0.0067], ["Ga", 0.5097, 0.7211, 0.0044], ["In", 0.7585, 0.512, 0.0012], ["O", 0.9571, 0.7922, 0.5973], ["O", 0.8178, 0.486, 0.8675], ["O", 0.8391, 0.6457, 0.5454], ["Si", 0.5254, 0.8206, 0.7024], ["Si", 0.1769, 0.5146, 0.6868], ["Y", 0.68, 0.3929, 0.7279], ["O", 0.5505, 0.8431, 0.5291], ["O", 0.687, 0.5549, 0.7675], ["O", 0.5656, 0.0404, 0.4701], ["O", 0.4238, 0.5294, 0.656], ["Si", 0.9085, 0.2537, 0.5761], ["Si", 0.7849, 0.5493, 0.6343], ["O", 0.0557, 0.5202, 0.5777], ["Si", 0.4264, 0.7974, 0.5178], ["O", 0.161, 0.1589, 0.4595], ["O", 0.3357, 0.8308, 0.5518], ["Y", 0.8614, 0.3464, 0.9134], ["O", 0.4204, 0.6599, 0.5134], ["O", 0.1318, 0.4481, 0.6474], ["O", 0.4236, 0.798, 0.9665], ["Si", 0.3644, 0.653, 0.661], ["O", 0.6156, 0.5984, 0.5428], ["O", 0.3622, 0.95, 0.6184], ["Si", 0.3646, 0.7237, 0.93], ["Si", 0.7452, 0.981, 0.7811], ["Si", 0.8038, 0.1454, 0.7172], ["O", 0.0393, 0.3903, 0.8897], ["O", 0.2996, 0.2737, 0.5069], ["Si", 0.5047, 0.9165, 0.7826], ["O", 0.603, 0.8982, 0.8769], ["O", 0.2439, 0.4186, 0.8722], ["O", 0.5371, 0.8887, 0.6615], ["Y", 0.7383, 0.0683, 0.6067], ["O", 0.9853, 0.0332, 0.4937], ["Si", 0.2739, 0.013, 0.8145], ["O", 0.022, 0.4245, 0.7855], ["Y", 0.534, 0.4851, 0.9439], ["O", 0.4341, 0.0807, 0.6784], ["O", 0.633, 0.7542, 0.7195], ["O", 0.9844, 0.2238, 0.9481], ["O", 0.7978, 0.0804, 0.811], ["O", 0.503, 0.3509, 0.8961], ["O", 0.1249, 0.6596, 0.4745], ["Si", 0.9118, 0.1596, 0.7992], ["Si", 0.8877, 0.4047, 0.5004], ["O", 0.572, 0.5579, 0.4678], ["O", 0.376, 0.7254, 0.6204], ["O", 0.6094, 0.6166, 0.9852], ["O", 0.8863, 0.3615, 0.4552], ["Y", 0.5227, 0.6239, 0.7615], ["Si", 0.6784, 0.8949, 0.5303], ["Si", 0.2355, 0.1506, 0.5019], ["O", 0.691, 0.2157, 0.7126], ["O", 0.1019, 0.6688, 0.99], ["O", 0.0677, 0.9221, 0.9116], ["Y", 0.5739, 0.7296, 0.8585], ["Si", 0.0707, 0.9846, 0.7657], ["O", 0.5175, 0.2216, 0.5137], ["O", 0.4996, 0.4605, 0.7265], ["Y", 0.8339, 0.4794, 0.8023], ["O", 0.4092, 0.3839, 0.9823], ["O", 0.7448, 0.4942, 0.9373], ["O", 0.2399, 0.1873, 0.6716], ["O", 0.4584, 0.4396, 0.5241], ["O", 0.7404, 0.4903, 0.5935], ["O", 0.9964, 0.3127, 0.6093], ["Y", 0.413, 0.4287, 0.8431], ["Y", 0.0168, 0.6521, 0.54], ["O", 0.2479, 0.9759, 0.8601], ["Si", 0.4111, 0.4321, 0.6909], ["O", 0.6016, 0.5578, 0.8856], ["O", 0.7264, 0.1943, 0.489], ["O", 0.1507, 0.1301, 0.9842], ["O", 0.2808, 0.4432, 0.7068], ["O", 0.42, 0.3587, 0.4534], ["O", 0.1966, 0.9508, 0.7819], ["O", 0.7118, 0.3356, 0.7935], ["Y", 0.1149, 0.3285, 0.8285], ["O", 0.4273, 0.7188, 0.6985], ["O", 0.9792, 0.5102, 0.4969], ["Si", 0.177, 0.9938, 0.9028], ["Si", 0.1192, 0.1943, 0.9439], ["O", 0.8918, 0.6664, 0.7827], ["Si", 0.819, 0.8058, 0.609], ["O", 0.4336, 0.3046, 0.6755], ["Si", 0.3626, 0.1919, 0.6904], ["O", 0.0126, 0.6629, 0.9164], ["O", 0.7041, 0.2536, 0.891], ["O", 0.3862, 0.8457, 0.4733], ["O", 0.9453, 0.1183, 0.5688], ["Si", 0.5741, 0.2383, 0.9095], ["O", 0.7724, 0.687, 0.6256], ["O", 0.3261, 0.0518, 0.4972], ["O", 0.1446, 0.1306, 0.9016], ["O", 0.5237, 0.1344, 0.8833], ["O", 0.9139, 0.7529, 0.6923], ["O", 0.7631, 0.6993, 0.891], ["O", 0.2325, 0.6359, 0.6733], ["O", 0.8907, 0.8399, 0.9753], ["Si", 0.0331, 0.0572, 0.5378], ["Y", 0.8005, 0.651, 0.721], ["O", 0.2271, 0.7358, 0.93], ["O", 0.564, 0.0623, 0.6146], ["O", 0.665, 0.0355, 0.5378], ["O", 0.1473, 0.135, 0.538], ["O", 0.5763, 0.2252, 0.9578], ["O", 0.0768, 0.5333, 0.7187], ["O", 0.3931, 0.591, 0.9365], ["O", 0.0225, 0.0765, 0.7984], ["Si", 0.7371, 0.5661, 0.895], ["O", 0.5342, 0.7926, 0.7977], ["Si", 0.5176, 0.5611, 0.5123], ["O", 0.9539, 0.8186, 0.8407], ["O", 0.7203, 0.5228, 0.6754], ["O", 0.2859, 0.9797, 0.9337], ["Si", 0.0616, 0.8875, 0.6031], ["O", 0.9341, 0.2541, 0.8321], ["O", 0.0417, 0.3139, 0.7132], ["O", 0.0441, 0.9757, 0.6383], ["O", 0.4723, 0.9083, 0.736], ["O", 0.3599, 0.1985, 0.7399], ["O", 0.1787, 0.8147, 0.6059], ["O", 0.872, 0.1206, 0.6765], ["O", 0.8684, 0.4573, 0.734], ["O", 0.8074, 0.913, 0.6388], ["O", 0.267, 0.1503, 0.8099], ["O", 0.1917, 0.3129, 0.9417], ["Si", 0.1231, 0.6545, 0.9427], ["Y", 0.9299, 0.9222, 0.6903], ["Si", 0.4739, 0.0004, 0.6421], ["Si", 0.6171, 0.1269, 0.5027], ["O", 0.7517, 0.8555, 0.4927], ["Si", 0.3142, 0.8336, 0.5997], ["O", 0.4697, 0.2615, 0.8076], ["O", 0.7449, 0.8625, 0.5717], ["O", 0.9884, 0.8727, 0.7647], ["Y", 0.64, 0.2033, 0.8266], ["Si", 0.43, 0.3216, 0.5013], ["O", 0.0666, 0.0343, 0.7214], ["O", 0.2803, 0.3583, 0.7955], ["Si", 0.9113, 0.7947, 0.797], ["Y", 0.9199, 0.8099, 0.9026], ["O", 0.7663, 0.453, 0.5158], ["O", 0.9326, 0.3162, 0.5339], ["Y", 0.0645, 0.176, 0.6735], ["O", 0.9168, 0.5091, 0.6395], ["O", 0.4652, 0.5808, 0.8188], ["O", 0.8592, 0.3709, 0.9821], ["O", 0.7822, 0.0114, 0.7351], ["Y", 0.4505, 0.9645, 0.8906], ["O", 0.7846, 0.2393, 0.5933], ["O", 0.1715, 0.5208, 0.9414], ["O", 0.7827, 0.8553, 0.7914], ["O", 0.4119, 0.7745, 0.8885], ["Si", 0.349, 0.2439, 0.785], ["Si", 0.0037, 0.4256, 0.7365], ["O", 0.0656, 0.9363, 0.5574], ["Si", 0.1608, 0.414, 0.9102], ["O", 0.8833, 0.197, 0.7537], ["Si", 0.7433, 0.5496, 0.5496], ["Si", 0.0247, 0.4509, 0.6172], ["O", 0.6109, 0.0076, 0.7882], ["O", 0.407, 0.9753, 0.8107]]}, "definitions": "The barrier for holes is the channel's valence edge less the insulator's, and that for electrons is the insulator's conduction edge less the channel's. By our own rule, the glass's valence edge passes over one filled level for every 20 anions, which in oxides usually puts it 0.2 to 0.7 eV under the highest, and with nitrogen can put it further. Its conduction edge passes over up to as many empty levels that are spread over fewer than ten atoms.", "run_times": ["r²SCAN and HSE06 on the channel's crystal in our DFT code (8 atoms): 279 s on 16 vCPUs (AMD EPYC).", "melt, quench and vibrations of the glass with PET-MAD, 6 runs (114 atoms): 1,018 to 1,078 s each on 4 vCPUs (Intel Xeon).", "r²SCAN relaxation of the glass in our DFT code, 6 runs (114 atoms): 362 to 572 s each on 16 vCPUs (AMD EPYC, Intel Xeon).", "levels of the glass in our DFT code, once with HSE06 and twice with dielectric-dependent PBE0, 6 runs (114 atoms): 192 to 746 s each on 16 vCPUs (AMD EPYC, Intel Xeon).", "melt and quench of the insulator on the channel with PET-MAD, 10 runs (251 atoms): 561 to 1,678 s each on 16 vCPUs (AMD EPYC, Intel Xeon).", "r²SCAN relaxation of the stack in our DFT code, 10 runs (251 atoms): 242 to 694 s each on 16 vCPUs (AMD EPYC, Intel Xeon)."]}